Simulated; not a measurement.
{"formula": "NaCa2ScTe4", "space_group": "P2/m", "property": "refractive index and optical absorption", "method": {"name": "r²SCAN+rVV10 by independent particles, moved to HSE06's gap, without excitons, local fields, phonons or spin–orbit coupling", "program": "dft", "known_error": "In our tests on 54 crystals with direct gaps over 1.2 eV, it missed the refractive index measured below the gap by 3% on average, while Abbe numbers were about a quarter too high, and absorption near the edge was often only half the measured."}, "notes": ["If p, d or f levels of Te form a band edge, spin–orbit coupling mixes them, which can brighten a weak or forbidden transition, though not one that parity forbids, and can shrink the spread between polarisations.", "The onsets share the error of HSE06's gap. In our tests on 150 semiconductors to which it gave 1 to 4 eV, HSE06 missed the measured gap by 0.3 eV on average, and was up to about 1 eV too narrow in ionic ones.", "The remaining notes are on the crystal's structure and ground state.", "Without spin–orbit coupling, a narrow gap in r²SCAN+rVV10 of a compound of Sb, Te, Hg or Tl can be too wide as well as too narrow.", "With spin–orbit coupling a gap in r²SCAN+rVV10 is usually too narrow, so it needn't be nearer the real one than the gap without."], "caution": "Some of these results are doubtful; see the notes after them.", "values": {"refractive_index_at_long_wavelengths": 2.69, "electronic_permittivity": 7.21, "refractive_index_at_589_nm": 3.13, "refractive_index_at_589_nm_by_polarisation": {"at 41° from c": 2.96, "along b": 3.04, "at 23° from a": 3.38}, "birefringence_at_long_wavelengths": 0.148, "birefringence_at_589_nm": 0.413, "abbe_number": null, "onset_of_direct_absorption_at_1_per_μm_eV": 2.22, "onset_above_band_gap_eV": 1.02, "onset_of_direct_absorption_at_10_per_μm_eV": 2.52, "direct_absorption_at_589_nm_per_μm": 0.77, "efficiency_of_an_ideal_solar_cell_0.5_μm_thick_by_direct_absorption_percent": 17.6}, "structure": {"cell": {"a": 7.52, "b": 4.377, "c": 7.634, "beta": 108.64}, "sites": [["Na", "1a", 0, 0, 0], ["Ca", "1e", 0.5, 0.5, 0], ["Ca", "1g", 0.5, 0, 0.5], ["Sc", "1f", 0, 0.5, 0.5], ["Te", "2m", 0.2323, 0, 0.7346], ["Te", "2n", 0.2403, 0.5, 0.2613]], "relaxed_in": "r²SCAN+rVV10", "starting_structure": "a calculated one from the Alexandria database"}, "ground_state": {"method": "r²SCAN+rVV10", "program": "dft", "energy_above_hull_meV_per_atom": 63, "magnetic_order": "none"}, "notes_on_the_results": {"notes": ["Every transition is moved up by 0.46 eV, which makes the least direct gap 1.20 eV, as in HSE06. That is also its band gap.", "The transition across r²SCAN+rVV10's least direct gap, at Γ, is weak: its Kane energy 2|p|²/m is 0.08 eV, as a mean over polarisations. The first transition at that point whose mean Kane energy is 1 eV or more lies 1.03 eV higher.", "Direct absorption that is under 1 per μm, but can still matter in a thick piece, begins at the least direct gap of 1.20 eV.", "Some polarisation reaches 1 per μm at 1.57 eV, and at 2.36 eV all of them do, a spread of 0.79 eV. The first polarisation lies along b and the last at 38° from c, 90° apart. In between, the strongest absorption falls back to 1.5 per μm, at 2.22 eV.", "Up to 8 eV, the mean ε₂, smoothed by 0.1 eV, has peaks of 8.8 at 3.0 eV, 8.3 at 5.0 eV and 8.1 at 6.5 eV.", "Light of 589 nm lies above the direct gap, so the index there is the real part of a complex one, which we haven't tested and which can change fast with the wavelength. The mean index rises by 0.6650 from 656 to 486 nm, for an Abbe number of 3.2, which doesn't count, since the crystal absorbs at or near those wavelengths.", "Sunlight (AM1.5G) offers 39.8 mA/cm² above the band gap of 1.20 eV, of which a film 500 nm thick on a mirror, with no reflection at its front, absorbs 21.5. With only the radiative loss of a perfect absorber with that gap, a film's efficiency would be 17.6%.", "Spin–orbit coupling, which is left out, narrows the least direct gap by 0.28 eV, and may move the onsets by as much. The absorption at 589 nm could then be much stronger."]}, "run_times": {"this_property": ["HSE06 single point with band energies (8 atoms, 54 k-points, bands at 3 k-points): 54 s on 16 vCPUs (Intel Xeon).", "r²SCAN+rVV10 single point with independent-particle optics (8 atoms, 128 k-points, 110 bands, k·p interpolation between the k-points): 1.8 min on 4 vCPUs (Intel Xeon).", "r²SCAN+rVV10 single point with independent-particle optics (8 atoms, 128 k-points, 1 k-point for the optics, 29 empty bands): 44 s on 4 vCPUs (Intel Xeon).", "Together these used 25 vCPU-minutes."]}}